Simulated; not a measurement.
{"formula": "Ca3PuTi4O12", "space_group": "Pm", "property": "band gap", "method": {"name": "HSE06, without phonons or spin–orbit coupling", "program": "dft"}, "notes": ["HSE06 exaggerates a metal's splitting of the spins, and can make a half-metal of one that really has no such gap, or no moments.", "The calculation keeps the crystal's symmetry, so it could miss a gap that needs orbitals or charges to order, or atoms to pair.", "The remaining notes are on the crystal's structure and ground state.", "A partly filled 5f shell has several states in r²SCAN, and a calculation can end in one that is up to 0.1 eV per atom above the lowest, with another gap and another ranking of the magnetic orders.", "r²SCAN+U can choose the wrong magnetic order, or give one to a crystal that really has none."], "caution": "Some of these results are doubtful; see the notes after them.", "values": {"band_gap_eV": 0.0, "gap_of_one_spin_eV": 4.47, "sizes_of_the_largest_moments_within_atomic_spheres_μB": {"Pu": 4.42, "Ti": 0.23}}, "structure": {"cell": {"a": 5.405, "b": 7.692, "c": 5.482, "beta": 90.41}, "sites": [["Ca", "1a", 0, 0, 0], ["Ca", "1a", 0.4881, 0, 0.5032], ["Ca", "1b", 0.5038, 0.5, 0.5871], ["Pu", "1b", 0.9898, 0.5, 0.0842], ["Ti", "2c", 0.4936, 0.2464, 0.0441], ["Ti", "2c", 0.9962, 0.2473, 0.5448], ["O", "1a", 0.5699, 0, 0.0719], ["O", "1a", 0.9176, 0, 0.5592], ["O", "1b", 0.0717, 0.5, 0.5362], ["O", "1b", 0.4212, 0.5, 0.0175], ["O", "2c", 0.1962, 0.217, 0.2474], ["O", "2c", 0.289, 0.2078, 0.7508], ["O", "2c", 0.7036, 0.2955, 0.3343], ["O", "2c", 0.7917, 0.2862, 0.8389]], "relaxed_in": "r²SCAN+U (U = 1.4 eV on Ti)", "starting_structure": "a guess, made by putting other elements into another crystal's structure, and relaxing or resizing it with learned potentials"}, "ground_state": {"method": "r²SCAN+U", "program": "dft", "energy_above_hull_meV_per_atom": 0, "band_gap_eV": 0.0, "band_gap_with_spin_orbit_eV": 0.0, "magnetic_order": "ferromagnetic"}, "notes_on_the_results": {"notes": ["It is a half-metal in HSE06: the minority spin has a gap of 4.47 eV, with the Fermi level about 4.4 eV above the gap's lower edge.", "In r²SCAN+U it is a half-metal too.", "The remaining notes are on the crystal's structure and ground state.", "The ground state's moments on plutonium are the spins alone, without the orbital moments that spin–orbit coupling brings. The real moments on plutonium, and their order, may be quite different, or they may vanish.", "The ground state's Fermi level lies about 0.8 eV above a gap of about 0.4 eV, with 3 electrons between them for every 20 atoms. r²SCAN puts the filled 5f levels of plutonium too high and the empty ones too low, which can close a gap, and then makes its magnetic order unreliable.", "The crystal comes out as a metal with its U, which suits insulators: a U favours moments, and an order of charges or orbitals that would open a gap can be missed."], "on_the_method": {"known_error": "In our tests HSE06 and r²SCAN disagreed on which magnets are half-metals, as on Co₂MnSi and Co₂FeSi, and we have no test of one spin's gap against measurement."}}, "run_times": {"this_property": ["HSE06 single point with band energies (20 atoms, 64 k-points, bands at 3 k-points, spin-polarised): 25 min on 16 vCPUs (AMD EPYC).", "PBEsol+U single point, 3 runs (20 atoms, 12 k-points, spin-polarised): 37 s to 3.6 min each on 4 vCPUs (Intel Xeon), summing to 4.9 min.", "PBEsol+U search for the lowest filling of the orbitals (20 atoms, 12 k-points, spin-polarised, light settings): 3.4 min on 4 vCPUs (Intel Xeon).", "HSE06 single point with band energies, with its SCF unconverged, 2 runs (20 atoms, 64 k-points, bands at 3 k-points, spin-polarised): 4.1 to 11 min each on 16 vCPUs (Intel Xeon).", "Together these used 11 vCPU-hours."]}}